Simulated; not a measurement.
{"formula": "Pd6ZnAl5", "space_group": "Immm", "property": "electric field gradients and quadrupole couplings", "method": {"name": "r²SCAN", "program": "our DFT code", "known_error": "In our tests on 74 crystals, 83 quadrupole couplings of various elements lay typically 10% from the measured ones, and within 25% four times in five, though small ones can be far off."}, "notes": ["The gradients are for atoms at rest. Vzz is the tensor's principal value of largest size. A coupling is the size of eQVzz/h, for the isotope's tabulated quadrupole moment Q (Stone, IAEA, INDC(NDS)-0833, 2021). A site's number counts its element's sites in the structure's order."], "caution": "Some of these results are doubtful; see the notes after them.", "values": {"sites": {"Pd1": {"Vzz_1e21_V_per_m2": 0.81, "asymmetry": 0.03, "isotope": "105Pd", "quadrupole_coupling_size_MHz": 12.9, "highest_NQR_line_MHz": 3.87}, "Pd2": {"Vzz_1e21_V_per_m2": -0.54, "asymmetry": 0.46, "isotope": "105Pd", "quadrupole_coupling_size_MHz": 8.65, "highest_NQR_line_MHz": 2.5}, "Zn": {"Vzz_1e21_V_per_m2": 0.22, "asymmetry": 0.82, "isotope": "67Zn", "quadrupole_coupling_size_MHz": 0.663, "highest_NQR_line_MHz": 0.181}, "Al1": {"Vzz_1e21_V_per_m2": 0.25, "asymmetry": 0.48, "Vzz_axis": "along c", "isotope": "27Al", "quadrupole_coupling_size_MHz": 0.885, "highest_NQR_line_MHz": 0.255}, "Al2": {"Vzz_1e21_V_per_m2": -0.11, "asymmetry": 0.75, "Vzz_axis": "along c", "isotope": "27Al", "quadrupole_coupling_size_MHz": 0.407, "highest_NQR_line_MHz": 0.112}, "Al3": {"Vzz_1e21_V_per_m2": -0.05, "asymmetry": 0.74, "Vzz_axis": "along c", "isotope": "27Al", "quadrupole_coupling_size_MHz": 0.167, "highest_NQR_line_MHz": 0.046}}}, "structure": {"cell": {"a": 4.306, "b": 6.103, "c": 12.924}, "sites": [["Pd", "4g", 0, 0.2546, 0], ["Pd", "8l", 0, 0.2476, 0.3312], ["Zn", "2b", 0, 0.5, 0.5], ["Al", "2c", 0.5, 0.5, 0], ["Al", "4i", 0, 0, 0.1652], ["Al", "4j", 0.5, 0, 0.3334]], "relaxed_in": "r²SCAN", "starting_structure": "a calculated one from the Alexandria database"}, "ground_state": {"method": "r²SCAN", "program": "our DFT code", "energy_above_hull_meV_per_atom": 25, "magnetic_order": "none"}, "notes_on_the_results": {"notes": ["At Al1, a coarser mesh of k-points changes the gradient by 8%.", "By Löwdin's projections, Al1's p orbital along the axis of Vzz holds 0.75 electrons, and the two across it 0.83 each on average; Al2's p orbital along the axis of Vzz holds 0.83 electrons, and the two across it 0.78 each on average; Al3's p orbital along the axis of Vzz holds 0.77 electrons, and the two across it 0.76 each on average. These counts move charge from anions to cations, so they compare only between sites with like neighbours, and to about 0.03 electron. In our tests an imbalance of under 0.2 electron followed the gradient poorly.", "The gradient at Pd1 and Pd2 is what is left of large parts that cancel. In our repeats of gradients over 0.3 × 10²¹ V/m² that passed our other checks, our DFT code's and VASP's sizes differed by over a quarter at 3 of 36 sites of Pd and 12 of 55 of Pt.", "At Pd1, Pd2 and Zn, a coarser mesh of k-points may change the gradient by up to a quarter, or by 0.04 × 10²¹ V/m² where it is small.", "Where the asymmetry is near 1, Vzz's sign and axis say little."]}, "run_times": {"this_property": ["Our DFT code, r²SCAN single point with electric field gradients, 2 runs (12 atoms): 12 s (1,125 k-points) and 13 s (540 k-points) on 16 vCPUs.", "Our DFT code, r²SCAN single point (12 atoms, 540 k-points): 12 s on 16 vCPUs (AMD EPYC).", "Together these used 9.9 vCPU-minutes."]}}